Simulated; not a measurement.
{"property": "formation energy and charge levels of a defect in a 2D semiconductor or insulator", "host": "monolayer ZrSe₂ (1T)", "formula": "ZrSe2", "defect": "an adatom of Sb", "symbol": "Sb_ad", "series": ["Adatoms on monolayer ZrSe₂, with what is put in changing", "Monolayers with Sb as an adatom, with the host changing"], "method": "Plane-wave PAW DFT in our DFT code, on a free-standing monolayer that repeats only in its plane, with no symmetry and no vibrations. r²SCAN+rVV10 made 112 rough relaxations in a cell of 36 sites at one k-point, from different sites, remade bonds, random moves and net spins, and from the lowest neutral shapes among 120 relaxations in the learned potential PET-MAD and in another. r²SCAN+rVV10 relaxed the lowest few at each charge in the main cell of 108 sites at Γ, and HSE06, which has no dispersion here, relaxed the lowest few of those, and each charge's shape at the next. r²SCAN+rVV10 also tried HSE06's lowest. rev-vdW-DF2 relaxed only r²SCAN+rVV10's lowest, or failing that HSE06's. Each of these three functionals has its own lattice, which is held. Forces were brought under 0.025 eV/Å. The charges from −2 to +2 were tried. The screened hybrid is a single point on HSE06's structure. It is r²SCAN with a share of exact exchange that follows the sheet's calculated screening, from 7% at short range to 100% at long range. Spin–orbit coupling is only in the values that name it, which are single points with any moment along the normal. Each listed charge's lowest state in the main cell was tested by our DFT code's search for lower electronic states. A charged cell is corrected to a lone defect by our own form of the dielectric-slab correction (after Komsa and others, Phys. Rev. X 4, 031044), with r²SCAN+rVV10's static polarisabilities and the far atoms' potentials.", "lab_check_and_known_error": "This kind missed its lab check for levels, sites and ionisation energies, and passed it for the type of doping. The levels were measured by tunnelling in Mo and W dichalcogenides on substrates, while these sheets are free, and are themselves uncertain by 0.1 to 0.35 eV. With spin–orbit shifts added, HSE06's one-electron levels missed 21 measured depths by 0.30 eV on average (14% of the gap, against a mark of 10%), mostly by being shallower, and ordered 87% of clearly different pairs rightly. Its charge transition levels missed 12 by 0.29 eV (15%), the screened hybrid's by 0.27 (14%), and both ordered only 55% rightly. HSE06 had the measured type of doping in 24 of 26 cases, and the site, shape or spin in 10 of 14, some of them measured on thicker crystals, and two hosts' ionisation energies missed by 3% on average. Before doubtful measurements were set aside those were 25 of 29, 10 of 15 and, for three hosts, 6%. No formation energy was checked against a measurement. In r²SCAN+rVV10, and mostly in Mo and W dichalcogenides, a cell about twice as large moved formation energies and levels by 0.02 eV on average (under 1% of the mean energy or gap), though a shallow carrier's can move by 0.2. In that functional VASP repeated 49 formation energies to 0.02 eV on average (0.7% of their mean size), and 99 levels to under 0.01 eV (0.3% of the gap). In 59 cases from across this kind, a search with three times the starts found an HSE06 state that was over 0.1 eV lower (4% of a typical gap) at 10 of 195 charges, by up to 0.85 eV, though at none in a Mo or W dichalcogenide.", "definitions": "A defect counts as named while its guests stay near their sites and no other atom leaves its own by most of a bond. Other defects of the same atoms, such as swaps, weren't searched in full. Charge transition levels are thermodynamic, between the lowest shapes and spins found at each charge, and include the weakly screened energy of charging a sheet in vacuum. Of the band gaps, only the screened hybrid's and G₀W₀'s have that energy too, so a level just beyond another method's edge (a negative depth) can be inside a free sheet's gap. The screened hybrid's depths can be a few tenths of an eV too large, as its gap is mostly wider than G₀W₀'s and lacks spin–orbit coupling. A substrate or a dielectric would narrow the gap, and make donors and acceptors shallower. A carrier spreads over the cell if its mean weight on the outer half of the atoms is over 60% of that on all. A charge that is only such a carrier isn't counted, and a method that doesn't hold a charge has no value for its levels. A defect that is positive at mid-gap acts as a donor, and one that is negative as an acceptor, while a neutral one may still be a deep trap. There two charges are given where a level lies within 0.1 eV, and a neutral defect's spread carrier counts as given up. The screening length is 2π times the in-plane polarisability. One-electron levels are Kohn–Sham eigenvalues above that method's valence band, aligned by the far atoms with no charge correction. They're among the ten bands on either side of the last filled one, less those that spread over the cell. Without spin or spin–orbit coupling each holds two electrons. HSE06's solid reservoirs have r²SCAN+rVV10's cells, which are scaled to its own minimum unless they hold layers, chains or molecules. In a limit that is rich in one of the host's elements, the monolayer sets the other's, and no further compound is considered. A method in which the monolayer is unstable against its elements has no such limits. Heights count from the bent sheet, and nearest atoms are in Å from the defect's middle, with z along the normal. Moments are Hirshfeld's. A small v is a vacancy.", "notes": ["Sb_ad(0) is counted, in r²SCAN+rVV10 and the runs that start from it, with another shape. There: One Sb lies 1.59 Å beyond the sheet's outer plane of atoms, with 2 Se at 2.67 Å and 1 Zr at 2.93 Å. The sheet bends by 0.1 Å across the cell.", "Sb_ad(0) ended with another shape in rev-vdW-DF2 than it started with.", "At the charge -2, r²SCAN+rVV10 didn't hold a further electron at the defect.", "In HSE06 the charge -1 is stable over less than 0.15 eV, which is within the method's error."], "host_values": {"lattice_constants_Å": {"HSE06": [3.792], "r²SCAN+rVV10": [3.793], "rev-vdW-DF2": [3.777]}, "bonds_in_HSE06_Å": {"Zr–Se": [2.69]}, "band_gap_eV": {"HSE06": 1.21, "screened hybrid": 1.82, "r²SCAN+rVV10": 0.84, "rev-vdW-DF2": 0.46, "r²SCAN+rVV10 with spin–orbit coupling": 0.69, "G₀W₀ from r²SCAN, on HSE06's structure": 1.74}, "valence_band_from_the_vacuum_eV": {"HSE06": -6.18, "screened hybrid": -6.5, "r²SCAN+rVV10": -5.99, "rev-vdW-DF2": -5.76, "r²SCAN+rVV10 with spin–orbit coupling": -5.83}, "static_screening_length_in_r²SCAN+rVV10_Å": 169.1, "carriers_trapped_by_the_perfect_sheet": {"about": "In the same cells and methods, the sheet with no defect was searched for a pair of holes or of electrons that traps itself, from joined atoms and broken bonds, and in HSE06 for a single carrier, from a few distortions. A positive depth means that they are lower trapped than in the band, and a negative one that the state is metastable. No barrier to trapping was calculated, and none of this was checked against a measurement.", "states": [{"carriers": "two holes", "structure_in_HSE06": "Of the host's atoms, these have drawn together: Se–Se from 3.79 to 2.39 Å. Of the host's atoms, these have drawn apart: Se–Zr from 2.69 to 3.69 Å (×2). The sheet bends by 0.3 Å across the cell.", "transition": "(+2/0)", "above_the_valence_band_eV": {"HSE06": -0.48, "screened hybrid": -0.25, "r²SCAN+rVV10": -0.73}}]}, "formation_energy_eV_per_formula_unit": {"HSE06": -4.71, "r²SCAN+rVV10": -4.49, "rev-vdW-DF2": -3.9}}, "formation_energy_when_neutral_eV": {"caution": "Some of these results are doubtful; see the notes after them.", "from solid Sb (R-3m)": {"HSE06": 1.9, "r²SCAN+rVV10": 1.91, "rev-vdW-DF2": 1.52}, "notes_on_the_results": {"caution": ["In rev-vdW-DF2 a carrier spreads over the cell, unlike in HSE06. At the charge 0, r²SCAN+rVV10 has another shape or spin than HSE06, and rev-vdW-DF2 starts from that."]}}, "energy_released_as_the_free_neutral_atom_joins_the_sheet_eV": {"HSE06": 0.6, "r²SCAN+rVV10": 0.88, "rev-vdW-DF2": 1.4}, "charge_with_the_Fermi_level_at_mid_gap": {"HSE06": "+1", "screened hybrid": "+1", "r²SCAN+rVV10": "+1", "rev-vdW-DF2": "+1"}, "charges_stable_within_the_gap": {"HSE06": [2, 1, 0, -1], "screened hybrid": [2, 1, 0, -1]}, "charge_transition_levels": [{"transition": "(+2/+1)", "from_the_vacuum_eV": {"HSE06": -5.95, "screened hybrid": -5.94, "r²SCAN+rVV10": -5.94, "rev-vdW-DF2": -6.07, "r²SCAN+rVV10 with spin–orbit coupling": -5.94}, "above_the_valence_band_eV": {"HSE06": 0.23, "screened hybrid": 0.56, "r²SCAN+rVV10": 0.05, "rev-vdW-DF2": -0.3, "r²SCAN+rVV10 with spin–orbit coupling": -0.11}, "below_the_conduction_band_eV": {"HSE06": 0.98, "screened hybrid": 1.26, "r²SCAN+rVV10": 0.79, "rev-vdW-DF2": 0.76, "r²SCAN+rVV10 with spin–orbit coupling": 0.8}}, {"transition": "(+1/0)", "caution": "Some of these results are doubtful; see the notes after them.", "from_the_vacuum_eV": {"HSE06": -5.24, "screened hybrid": -5.32, "r²SCAN+rVV10": -5.32, "rev-vdW-DF2": -5.49, "r²SCAN+rVV10 with spin–orbit coupling": -5.32}, "above_the_valence_band_eV": {"HSE06": 0.94, "screened hybrid": 1.18, "r²SCAN+rVV10": 0.67, "rev-vdW-DF2": 0.28, "r²SCAN+rVV10 with spin–orbit coupling": 0.51}, "below_the_conduction_band_eV": {"HSE06": 0.27, "screened hybrid": 0.64, "r²SCAN+rVV10": 0.17, "rev-vdW-DF2": 0.18, "r²SCAN+rVV10 with spin–orbit coupling": 0.17}, "notes_on_the_results": {"caution": ["In rev-vdW-DF2 a carrier spreads over the cell, unlike in HSE06. At the charge 0, r²SCAN+rVV10 has another shape or spin than HSE06, and rev-vdW-DF2 starts from that."]}}, {"transition": "(0/-1)", "caution": "Some of these results are doubtful; see the notes after them.", "from_the_vacuum_eV": {"HSE06": -5.1, "screened hybrid": -5.08, "r²SCAN+rVV10": -5.09, "rev-vdW-DF2": -5.09, "r²SCAN+rVV10 with spin–orbit coupling": -5.08}, "above_the_valence_band_eV": {"HSE06": 1.07, "screened hybrid": 1.42, "r²SCAN+rVV10": 0.9, "rev-vdW-DF2": 0.67, "r²SCAN+rVV10 with spin–orbit coupling": 0.76}, "below_the_conduction_band_eV": {"HSE06": 0.13, "screened hybrid": 0.4, "r²SCAN+rVV10": -0.06, "rev-vdW-DF2": -0.21, "r²SCAN+rVV10 with spin–orbit coupling": -0.07}, "notes_on_the_results": {"caution": ["The defect overlaps its images, so this value depends on the cell's size. In r²SCAN+rVV10 it moves by +0.19 eV from Γ to the zone's boundary. In rev-vdW-DF2 a carrier spreads over the cell, unlike in HSE06. At the charge 0, r²SCAN+rVV10 has another shape or spin than HSE06, and rev-vdW-DF2 starts from that."]}}], "agreement_of_the_methods": "HSE06, r²SCAN+rVV10 and rev-vdW-DF2 agree on the sign of the formation energy from the elements, and span 0.39 eV, or 20% of the largest. HSE06, screened hybrid, r²SCAN+rVV10 and rev-vdW-DF2 agree on its charge at mid-gap. From the vacuum, the 4 functionals' (+2/+1) levels span 0.13 eV, or 11% of HSE06's gap. From the vacuum, the 4 functionals' (+1/0) levels span 0.25 eV, or 21% of HSE06's gap. From the vacuum, the 4 functionals' (0/-1) levels span 0.02 eV, or 2% of HSE06's gap.", "states": [{"charge": 2, "method": "HSE06", "net_spin_μB": 1, "structure": "One Sb lies 1.77 Å beyond the sheet's outer plane of atoms, bridging two atoms, with 2 Se at 2.58 Å and 1 Zr at 3.61 Å.", "largest_moments_μB": ["Sb 0.74"], "Bader_charges_e": ["Sb +0.88"], "one_electron_levels_in_the_gap_eV": {"HSE06": [], "r²SCAN+rVV10 with spin–orbit coupling": []}, "charge_correction_eV": 1.86, "nearest_atoms": ["Sb 0.00 0.00 3.25", "Se 1.87 -0.33 1.50", "Se -1.88 -0.33 1.50", "Se 0.00 2.97 1.45", "Zr 0.00 0.88 -0.25", "Se 0.00 -3.57 1.49"], "next_states_found": [{"higher_by_eV": {"HSE06": 0.09}, "net_spin_μB": 1, "structure": "One Sb lies 1.35 Å beyond the sheet's outer plane of atoms, in line with a site of Zr along the normal, with 3 Se at 2.65 Å and 1 Zr at 2.98 Å."}]}, {"charge": 1, "method": "HSE06", "net_spin_μB": 0, "structure": "One Sb lies 1.59 Å beyond the sheet's outer plane of atoms, with 2 Se at 2.59 Å and 1 Zr at 2.93 Å. The sheet bends by 0.2 Å across the cell.", "Bader_charges_e": ["Sb +0.58"], "one_electron_levels_in_the_gap_eV": {"HSE06": ["0.05: filled, 53% on Se, 25% on Sb, 22% on Zr"], "r²SCAN+rVV10 with spin–orbit coupling": []}, "charge_correction_eV": 0.49, "nearest_atoms": ["Sb 0.00 0.00 3.26", "Se 1.99 -0.72 1.77", "Se -1.99 -0.72 1.77", "Zr 0.00 0.72 0.43", "Se 0.00 3.09 1.68"], "next_states_found": [{"higher_by_eV": {"HSE06": 0.1}, "net_spin_μB": 0, "structure": "One Sb lies 1.33 Å beyond the sheet's outer plane of atoms, in line with a site of Zr along the normal, with 3 Se at 2.70 and 2.73 (×2) Å and 1 Zr at 2.79 Å."}, {"higher_by_eV": {"HSE06": 0.5}, "net_spin_μB": 2, "structure": "One Sb lies 1.73 Å beyond the sheet's outer plane of atoms, bridging two atoms, with 2 Se at 2.57 and 2.59 Å and 1 Zr at 3.53 Å."}]}, {"charge": 0, "method": "HSE06", "net_spin_μB": 1, "structure": "One Sb lies 1.74 Å beyond the sheet's outer plane of atoms, with 1 Se at 2.55 Å and 1 Zr at 2.95 Å. The sheet bends by 0.2 Å across the cell.", "largest_moments_μB": ["Sb 0.74"], "Bader_charges_e": ["Sb +0.30"], "one_electron_levels_in_the_gap_eV": {"HSE06": ["0.07: up, filled, 36% on Se, 33% on Zr, 31% on Sb", "0.31: up, filled, 58% on Sb, 30% on Se, 12% on Zr", "0.19: down, filled, 36% on Zr, 34% on Se, 29% on Sb"], "r²SCAN+rVV10 with spin–orbit coupling": ["0.01: filled", "0.46: filled"]}, "nearest_atoms": ["Sb 0.00 0.00 3.48", "Se -1.67 -0.93 1.80", "Zr 0.51 0.32 0.59", "Se 2.64 -0.89 1.79", "Se 0.52 2.77 1.79"], "next_states_found": [{"higher_by_eV": {"HSE06": 0.02}, "net_spin_μB": 1, "structure": "One Sb lies 1.58 Å beyond the sheet's outer plane of atoms, in a hollow, with 2 Se at 2.69 Å and 1 Zr at 2.89 Å. The sheet bends by 0.2 Å across the cell."}, {"higher_by_eV": {"HSE06": 0.07}, "net_spin_μB": 1, "structure": "One Sb lies 1.57 Å beyond the sheet's outer plane of atoms, with 2 Se at 2.59 Å and 1 Zr at 2.93 Å. The sheet bends by 0.1 Å across the cell."}]}, {"charge": -1, "method": "HSE06", "net_spin_μB": 0, "structure": "One Sb lies 1.13 Å beyond the sheet's outer plane of atoms, with 2 Se at 2.57 and 2.86 Å and 2 Zr at 2.87 and 3.06 Å. The sheet bends by 0.4 Å across the cell.", "Bader_charges_e": ["Sb +0.06"], "one_electron_levels_in_the_gap_eV": {"HSE06": ["0.19: filled, 37% on Zr, 36% on Se, 27% on Sb"], "r²SCAN+rVV10 with spin–orbit coupling": ["0.05 (×2): filled"]}, "charge_correction_eV": 0.37, "nearest_atoms": ["Sb 0.00 0.00 3.02", "Se -0.34 -2.34 2.02", "Se 1.72 2.02 1.96", "Zr 1.57 -0.59 0.70", "Zr -2.01 -0.54 0.78", "Se -2.29 1.99 1.93", "Zr -0.28 2.78 0.25", "Se -0.26 0.40 -0.99"]}], "lowest_neutral_shapes_of_the_search": [{"method": "r²SCAN+rVV10, roughly, in the small cell", "above_the_lowest_eV": 0.0, "net_spin_μB": 1, "structure": "One Sb lies 1.72 Å beyond the sheet's outer plane of atoms, with 1 Se at 2.55 Å and 1 Zr at 2.96 Å."}, {"method": "r²SCAN+rVV10, roughly, in the small cell", "above_the_lowest_eV": 0.02, "net_spin_μB": 1, "structure": "One Sb lies 1.57 Å beyond the sheet's outer plane of atoms, in a hollow, with 2 Se at 2.70 Å and 1 Zr at 2.90 Å."}, {"method": "r²SCAN+rVV10, roughly, in the small cell", "above_the_lowest_eV": 0.38, "net_spin_μB": 1, "structure": "One Sb lies 1.05 Å beyond the sheet's outer plane of atoms, with 3 Se at 2.60, 2.83 and 2.85 Å and 2 Zr at 3.02 and 3.04 Å."}, {"method": "r²SCAN+rVV10, roughly, in the small cell", "above_the_lowest_eV": 0.4, "net_spin_μB": 1, "structure": "One Sb lies 2.38 Å beyond the sheet's outer plane of atoms, leaning from its nearest atom, with 1 Se at 2.55 Å."}], "run_times": ["r²SCAN+rVV10 single point in our DFT code (36 atoms): 15 s on 4 vCPUs (AMD EPYC).", "r²SCAN+rVV10 rough relaxations of the search, up to eight in turn, in our DFT code, 21 runs (37 atoms): 56 to 6,037 s each on 4 vCPUs (AMD EPYC, Intel Xeon).", "relaxations with a learned potential, and not DFT (37 atoms): 6 s on one shared H100.", "relaxations with the learned potential PET-MAD, and not DFT (37 atoms): 99 s on 16 vCPUs (AMD EPYC).", "r²SCAN+rVV10 single point in our DFT code, 6 runs (108 to 109 atoms): 42 to 541 s each on 16 vCPUs (AMD EPYC, Intel Xeon).", "r²SCAN+rVV10 relaxation in our DFT code, 18 runs (109 atoms): 104 to 905 s each on 16 vCPUs (AMD EPYC, AMD EPYC 9755, Intel Xeon).", "HSE06 single point in our DFT code (108 atoms): 16 s on one H200.", "HSE06 relaxation in our DFT code, 16 runs (109 atoms): 289 to 2,329 s each on 16 vCPUs (AMD EPYC, Intel Xeon, Intel Xeon 6975P-C).", "HSE06 search for a lower electronic state in our DFT code, 7 runs (109 atoms): 36 to 59 s each on one H100.", "r²SCAN+rVV10 search for a lower electronic state in our DFT code, 7 runs (109 atoms): 242 to 545 s each on 16 vCPUs (AMD EPYC, Intel Xeon).", "screened hybrid single point in our DFT code (108 atoms): 32 s on one H200.", "screened hybrid single point with a search for a lower electronic state in our DFT code, 4 runs (109 atoms): 57 to 111 s each on one H100.", "rev-vdW-DF2 single point in our DFT code (108 atoms): 57 s on 16 vCPUs (AMD EPYC).", "rev-vdW-DF2 relaxation with a search for a lower electronic state in our DFT code, 4 runs (109 atoms): 86 to 423 s each on 16 vCPUs (AMD EPYC, Intel Xeon).", "r²SCAN+rVV10 spin–orbit single point in our DFT code (108 atoms): 15 s on one H200.", "r²SCAN+rVV10 spin–orbit single point with a search for a lower electronic state in our DFT code, 4 runs (109 atoms): 22 to 42 s each on one H100."]}